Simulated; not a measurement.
{"formula": "VBr2Cl", "space_group": "Cmcm", "property": "refractive index and optical absorption", "method": {"name": "r²SCAN+U+rVV10 by independent particles, moved to HSE06's gap, without excitons, local fields, phonons or spin–orbit coupling", "program": "dft", "known_error": "We have no test on magnets, and in our tests on 54 other crystals with direct gaps over 1.2 eV, it missed the refractive index measured below the gap by 3% on average."}, "notes": ["In a magnet one shift for all transitions is crude, and those within an ion's own shell, which colour many such crystals, are missing. Local fields would lower the index and the absorption most for light polarised perpendicular to its chains.", "The onsets share the error of HSE06's gap. In our tests on 44 magnetic insulators of 3d metals, HSE06 missed the measured gap, mostly an edge of absorption, by 0.7 eV on average, and was usually too wide.", "The remaining notes are on the crystal's structure and ground state.", "In our tests on five chlorides and bromides, the gap in r²SCAN with a U was up to 1.5 eV too narrow.", "r²SCAN+U+rVV10 can choose the wrong magnetic order, or give one to a crystal that really has none."], "structure": {"cell": {"a": 11.293, "b": 6.262, "c": 6.092}, "sites": [["V", "4a", 0, 0, 0], ["Br", "8g", 0.1546, 0.1643, 0.25], ["Cl", "4c", 0, 0.7047, 0.25]], "relaxed_in": "r²SCAN+U+rVV10 (U = 1 eV on V)", "starting_structure": "a calculated one from the Open Quantum Materials Database"}, "values": {"refractive_index_at_long_wavelengths": 2.04, "electronic_permittivity": 4.15, "refractive_index_at_589_nm": 2.13, "refractive_index_at_589_nm_by_polarisation": {"along a": 2.16, "along b": 2.0, "along c": 2.23}, "birefringence_at_long_wavelengths": 0.191, "birefringence_at_589_nm": 0.226, "abbe_number": null, "onset_of_direct_absorption_at_1_per_μm_eV": 2.84, "onset_above_band_gap_eV": 0.21, "onset_of_direct_absorption_at_10_per_μm_eV": 3.32, "direct_absorption_at_589_nm_per_μm": 0, "efficiency_of_an_ideal_solar_cell_0.5_μm_thick_by_direct_absorption_percent": 5.9}, "ground_state": {"method": "r²SCAN+U+rVV10", "program": "dft", "energy_above_hull_meV_per_atom": 39, "magnetic_order": "antiferromagnetic"}, "notes_on_the_results": {"notes": ["Every transition is moved up by 1.27 eV, which makes the least direct gap 2.63 eV, as in HSE06. That is also its band gap.", "The transition across r²SCAN+U+rVV10's least direct gap is forbidden or nearly so: its Kane energy 2|p|²/m is under 0.01 eV. No transition at that point up to 3.0 eV higher has a mean Kane energy of 1 eV.", "Some polarisation reaches 1 per μm at 2.81 eV, and at 2.93 eV all of them do, a spread of 0.12 eV. By axis, it is first reached at 2.81 eV along a, 2.93 eV along b and 2.90 eV along c.", "Up to 10 eV, the mean ε₂, smoothed by 0.1 eV, has peaks of 1.8 at 3.6 eV, 4.9 at 5.2 eV, 5.6 at 6.4 eV and 3.0 at 7.5 eV.", "The mean index rises by 0.0949 from 656 to 486 nm, for an Abbe number of 11.9, which doesn't count, since the crystal absorbs at or near those wavelengths.", "Sunlight (AM1.5G) offers 4.7 mA/cm² above the band gap of 2.63 eV, of which a film 500 nm thick on a mirror, with no reflection at its front, absorbs 2.8. With only the radiative loss of a perfect absorber with that gap, a film's efficiency would be 5.9%."]}, "run_times": {"this_property": ["HSE06 single point with band energies (16 atoms, 18 k-points, bands at 7 k-points, spin-polarised): 42 s on 16 vCPUs (Intel Xeon).", "r²SCAN+U+rVV10 single point with independent-particle optics (16 atoms, 90 k-points, 45-point k-mesh for the optics, 166 bands, k·p interpolation between the k-points, spin-polarised): 75 s on 16 vCPUs (Intel Xeon).", "r²SCAN+U+rVV10 single point with independent-particle optics (16 atoms, 90 k-points, 1 k-point for the optics, 45 empty bands, spin-polarised): 37 s on 16 vCPUs (Intel Xeon).", "Together these used 41 vCPU-minutes."]}}